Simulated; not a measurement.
{"formula": "BaRh2As2", "space_group": "I4/mmm", "property": "orbital make-up of the electronic states", "method": {"name": "r²SCAN, with Löwdin's projections of the states", "program": "our DFT code", "known_error": "In our tests on 61 crystals, our DFT code and VASP agreed within 0.05 eV on a centre and 1 point on a share nine times in ten, but another choice of orbitals often changes a share by 10 to 60% of itself, and typically moves a centre by 0.1 eV, or by 0.3 for an early metal's d and 0.7 for a metal's p."}, "notes": ["Our DFT code projects the states on free atoms' orbitals, made orthogonal by Löwdin's method, and our own script averages over energy, so counts and shares are approximate.", "A shell's centre is the mean energy of the middle 80% of its filled states, over all its element's atoms, and its marks are the means around their 10% and 90% points. Its count includes its share of the bonds, so a formally empty shell has one too.", "Energies are from the Fermi level, and states are counted down to −12 eV, or −17 for Ba 5p, As 4s and As 4p. A shell may have gaps between its marks, so its centre is a mean and needn't be a level. Weight in a distant band can pull a mark far out, and the centre too.", "Densities of states are of both spins, and are converged to about 5%, except beside narrow peaks and in dips. Those at the Fermi level are averaged over about 0.1 eV, so beside a steep edge they take in its tail.", "The rest of the states lies in shells that aren't named, such as most elements' outer s, or in no orbital, as between the atoms. Most metals' empty p shells aren't projected on, so their neighbours' counts and shares take in part of that weight.", "The empty d shell of Ba is projected on for the shares, and not for the counts.", "The d shell of Ba is wide enough to take in part of the neighbours' states, so its weight at the Fermi level can be too high.", "These states are calculated without spin–orbit coupling, which would split Ba 5p."], "structure": {"cell": {"a": 4.053, "c": 13.035}, "sites": [["Ba", "2a", 0, 0, 0], ["Rh", "4d", 0, 0.5, 0.25], ["As", "4e", 0, 0, 0.355]], "relaxed_in": "r²SCAN", "starting_structure": "a calculated one from the Materials Project"}, "values": {"filled_shells": {"Ba 5p": {"electrons_per_atom": 6.0, "centre_eV": -14.26, "lower_mark_eV": -14.7, "upper_mark_eV": -13.4}, "Rh 4d": {"electrons_per_atom": 8.3, "centre_eV": -3.35, "lower_mark_eV": -5.5, "upper_mark_eV": -1.6}, "As 4s": {"electrons_per_atom": 1.7, "centre_eV": -11.94, "lower_mark_eV": -13.0, "upper_mark_eV": -7.2}, "As 4p": {"electrons_per_atom": 3.8, "centre_eV": -4.22, "lower_mark_eV": -5.9, "upper_mark_eV": -1.3}}, "states_at_the_fermi_level_per_eV_per_atom": 0.65, "mean_states_per_eV_per_atom_in_ranges_from_the_fermi_level": {"−1.5 to 0 eV": 0.34, "−0.3 to 0 eV": 0.54, "0 to 0.3 eV": 0.84, "0 to 1.5 eV": 0.7}, "shares_at_the_fermi_level_percent": {"Rh 4d": 45, "As 4p": 25, "Ba 5d": 21, "As 4s": 2, "the rest": 7}, "states_at_the_fermi_level_per_eV_per_atom_of_its_element": {"Ba 5d": 0.68, "Rh 4d": 0.74, "As 4s": 0.037, "As 4p": 0.41}}, "ground_state": {"method": "r²SCAN", "program": "our DFT code", "energy_above_hull_meV_per_atom": 0, "magnetic_order": "none"}, "notes_on_the_results": {"notes": ["Within 1.5 eV of the Fermi level the density of states, per eV and atom and averaged over about 0.1 eV, is highest (1.01) at +0.35 eV. It stays above half of that from −0.18 to +1.13 eV. Within 1.5 eV of the Fermi level it is lowest (0.22) at −0.75 eV."]}, "run_times": {"this_property": ["Our DFT code, r²SCAN single point with density of states, 2 runs (5 atoms, 9×9×9 k-mesh, 17×17×17 k-mesh for the density of states): 7 to 12 s each on 16 vCPUs.", "Of these, the runs added for the analysis of the shells used 3.2 vCPU-minutes.", "Of these, the runs added for the analysis of the Fermi level used 1.9 vCPU-minutes."]}}